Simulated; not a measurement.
{"formula": "Zn2PdCl6", "space_group": "C2/c", "property": "refractive index and optical absorption", "method": {"name": "r²SCAN+rVV10 by independent particles, moved to HSE06's gap, without excitons, local fields, phonons or spin–orbit coupling", "program": "dft", "known_error": "In our tests on 54 crystals with direct gaps over 1.2 eV, it missed the refractive index measured below the gap by 3% on average, while Abbe numbers were about a quarter too high, and absorption near the edge was often only half the measured."}, "notes": ["If this gap lies between the filled and the empty d levels of Pd, excitations within that shell can absorb light far below it.", "The onsets share the error of HSE06's gap. We have no test on such crystals, and in our tests on nine compounds of Pd, Pt or Ir without moments, none an oxide, fluoride or chloride, HSE06 missed the measured gap by 0.3 eV on average, either way.", "Coordinates of k are in the reciprocal axes of the conventional cell.", "The remaining notes are on the crystal's structure and ground state.", "In our tests on compounds of Rh, Ir, Pd, Pt or Au with oxygen or a halogen, the gap in r²SCAN+rVV10 was typically 30 to 50% narrower than HSE06's, which may itself be too wide."], "values": {"refractive_index_at_long_wavelengths": 1.89, "electronic_permittivity": 3.59, "refractive_index_at_589_nm": 1.95, "refractive_index_at_589_nm_by_polarisation": {"along b": 1.78, "along c": 2.0, "perpendicular to the bc plane": 2.05}, "birefringence_at_long_wavelengths": 0.227, "birefringence_at_589_nm": 0.27, "abbe_number": 21, "onset_of_direct_absorption_at_1_per_μm_eV": 3.24, "onset_above_band_gap_eV": 0.07, "onset_of_direct_absorption_at_10_per_μm_eV": 4.52, "direct_absorption_at_589_nm_per_μm": 0, "efficiency_of_an_ideal_solar_cell_0.5_μm_thick_by_direct_absorption_percent": 2.5}, "structure": {"cell": {"a": 14.368, "b": 10.018, "c": 6.855, "beta": 120.57}, "sites": [["Zn", "8f", 0.2293, 0.1017, 0.1867], ["Pd", "4e", 0, 0.673, 0.25], ["Cl", "8f", 0.0967, 0.3416, 0.5649], ["Cl", "8f", 0.1572, 0.3187, 0.097], ["Cl", "8f", 0.1453, 0.0302, 0.3798]], "relaxed_in": "r²SCAN+rVV10", "starting_structure": "a calculated one from the Alexandria database"}, "ground_state": {"method": "r²SCAN+rVV10", "program": "dft", "energy_above_hull_meV_per_atom": 50, "magnetic_order": "none"}, "notes_on_the_results": {"notes": ["Every transition is moved up by 1.39 eV, which makes the least direct gap 3.21 eV, as in HSE06. The band gap in HSE06 is 3.17 eV, and without phonons nothing is absorbed between the two.", "The transition across r²SCAN+rVV10's least direct gap, at the zone-boundary point k = (0.5, 0.5, −0.5), is weak: its Kane energy 2|p|²/m is 0.01 eV, as a mean over polarisations. That is summed over the 2 transitions within about 0.03 eV of the lowest. The first transition at that point whose mean Kane energy is 1 eV or more lies 2.96 eV higher.", "Some polarisation reaches 1 per μm at 3.22 eV, and at 3.39 eV all of them do, a spread of 0.17 eV. The first polarisation lies perpendicular to the bc plane and the last at 6° from c, 84° apart.", "Up to 10 eV, the mean ε₂, smoothed by 0.1 eV, has peaks of 0.54 at 3.8 eV, 2.7 at 4.9 eV, 2.3 at 6.5 eV and 3.8 at 8.4 eV.", "Sunlight (AM1.5G) offers 1.1 mA/cm² above the band gap of 3.17 eV, of which a film 500 nm thick on a mirror, with no reflection at its front, absorbs 0.9. With only the radiative loss of a perfect absorber with that gap, a film's efficiency would be 2.5%."]}, "run_times": {"this_property": ["HSE06 single point with band energies (18 atoms, 30 k-points, bands at 5 k-points): 43 s on 16 vCPUs (Intel Xeon).", "r²SCAN+rVV10 single point with independent-particle optics (18 atoms, 45 k-points, 173 bands, k·p interpolation between the k-points): 50 s on 4 vCPUs (AMD EPYC).", "r²SCAN+rVV10 single point with independent-particle optics (18 atoms, 45 k-points, 1 k-point for the optics, 41 empty bands): 55 s on 16 vCPUs (Intel Xeon).", "Together these used 29 vCPU-minutes."]}}